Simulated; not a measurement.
{"formula": "PdGa3Sn", "space_group": "P2_1/m", "property": "optical response and colour of a metal", "method": {"name": "r²SCAN", "program": "dft", "known_error": "In our tests on 21 metals, its reflectance near 633 nm missed the measured one by 4 percentage points in the median, but by 19 to 28 in copper, TiN and AuAl₂, and in an earlier test by 38 in VN."}, "notes": ["The spectrum is that of independent particles, without local fields or spin–orbit coupling. The free electrons' damping isn't calculated, but taken as 0.1 eV. The transitions between bands are smeared by 0.1 eV, and their lifetimes, which would smooth peaks and dips, are left out.", "A reflectance is a flat surface's at normal incidence, and the colour is that of its mirror reflection in daylight. They and ε are means over polarisations. The film is free-standing and has that mean ε, and the sunlight is AM1.5G. The sphere is far smaller than the wavelength, and a value for a range is a mean over photon energy.", "The lowest plasmon is taken as the first energy at which ε₁ rises through zero with an ε₂ under 2, or under 5 if that zero is sharp. The strongest peak of energy loss can lie far higher. Over 8 eV ε₁ often grazes zero, so the plasmon can be many eV wide, and another zero could have counted. Its energy hasn't been tested against measurement.", "The remaining notes are on the crystal's structure and ground state.", "r²SCAN puts grey tin, the reference for Sn, about 0.1 eV per atom too far below white tin, the metal (against the real difference in Mehl et al., arXiv:2010.07168). So a metal's formation energy can be about 0.1 eV too high for each Sn atom, as our fit to measured intermetallics also finds, with a wide scatter. That changes its energy above the hull only where elemental Sn is a competing phase."], "structure": {"cell": {"a": 6.345, "b": 3.944, "c": 8.004, "beta": 111.85}, "sites": [["Pd", "2e", 0.0043, 0.25, 0.2513], ["Ga", "2e", 0.1442, 0.25, 0.9822], ["Ga", "2e", 0.1581, 0.25, 0.6043], ["Ga", "2e", 0.5788, 0.25, 0.1513], ["Sn", "2e", 0.6447, 0.25, 0.6504]], "relaxed_in": "r²SCAN", "starting_structure": "a calculated one from the Alexandria database"}, "values": {"unscreened_plasma_energy_of_free_electrons_eV": 5.95, "least_unscreened_plasma_energy_over_polarisations_eV": 4.71, "polarisation_of_plasmon_and_onset": "in the direction in which the crystal conducts best", "lowest_plasmon_eV": 14.11, "interband_onset_eV": null, "reflectance_percent": {"450 nm": 76, "550 nm": 77, "633 nm": 76, "650 nm": 75}, "permittivity_at_633_nm": {"ε1": -25, "ε2": 38}, "interband_ε2": {"0.5 eV": 104, "0.75 eV": 78, "1 eV": 75, "1.25 eV": 58, "1.5 eV": 51, "2 eV": 36, "3 eV": 13, "5 eV": 5.2}, "plasmonic_quality_−ε1/ε2_at_633_nm": 0.65, "colour_CIELAB": {"L*": 90, "a*": 0, "b*": 0, "C*": 0}, "sunlight_absorbed_by_an_opaque_piece_percent": 24, "daylight_through_a_10_nm_film_percent": 10, "width_of_hyperbolic_range_eV": 0.0, "absorption_of_a_small_sphere_in_water_um2_per_um3": {"400 to 700 nm": 7.4, "700 to 1350 nm": 2.3}, "mean_interband_ε2_from_800_to_2500_nm": 71}, "ground_state": {"method": "r²SCAN", "program": "dft", "energy_above_hull_meV_per_atom": 99, "magnetic_order": "none"}, "notes_on_the_results": {"notes": ["The free electrons' plasma energy is 5.95 eV (7.0 along b, 5.9 at 3° from a and 4.7 nearly perpendicular to the ab plane). The plasmon is given for light polarised in the direction in which the crystal conducts best. With the transitions between bands, the lowest plasmon lies at 14.11 eV, where that polarisation's ε₁ rises through zero and ε₂, with the free electrons' part, is 0.52.", "For light polarised in the direction in which the crystal conducts best, the ε₂ of the transitions between bands is already over 1 at 0.3 eV, the lowest energy that is looked at, so no onset is given. A clear window, in which it stays under 1 just above the plasmon, is looked for only where the plasmon lies under 5 eV.", "At 633 nm, depending on the polarisation, the reflectance runs from 71 to 79%, a contrast of 8 points.", "The absorption of a small sphere of it in water has no strong, clear peak between 0.5 and 5 eV, but rises to 90 μm² per μm³ by 5 eV. The sphere's plasmon needs ε₁ near −3.5 and a small ε₂."]}, "run_times": {"this_property": ["r²SCAN single point with independent-particle optics (10 atoms, 324 k-points, 139 bands, k·p interpolation between the k-points): 45 s on 16 vCPUs (AMD EPYC)."]}}